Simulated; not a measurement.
{"formula": "Fe2Pt2O7", "space_group": "Fd-3m", "property": "refractive index and optical absorption", "method": {"name": "r²SCAN+U by independent particles, moved to HSE06's gap, without excitons, local fields, phonons or spin–orbit coupling", "program": "dft", "known_error": "We have no test on magnets, and in our tests on 54 other crystals with direct gaps over 1.2 eV, it missed the refractive index measured below the gap by 3% on average."}, "notes": ["In a magnet one shift for all transitions is crude, and those within an ion's own shell, which colour many such crystals, are missing. Its magnetic order, with its orbitals, has less symmetry than the given structure, and so adds to any difference between polarisations. Domains, or warmth, would average that part out. If p, d or f levels of Pt form a band edge, spin–orbit coupling mixes them, which can brighten a weak or forbidden transition, though not one that parity forbids, and can shrink the spread between polarisations.", "Spin–orbit coupling, which is left out, narrows the band gap by an estimated 0.08 eV, and may move the onsets by as much.", "The onsets share the error of HSE06's gap. In our tests on 44 magnetic insulators of 3d metals, HSE06 missed the measured gap, mostly an edge of absorption, by 0.7 eV on average, and was usually too wide.", "The remaining notes are on the crystal's structure and ground state.", "In our tests on oxides, the gap in r²SCAN with a U missed measured ones by 0.5 eV on average, and was about as often too wide as too narrow.", "r²SCAN+U can choose the wrong magnetic order, or give one to a crystal that really has none."], "caution": "Some of these results are doubtful; see the notes after them.", "structure": {"origin_choice": 2, "cell": {"a": 9.713}, "sites": [["Fe", "16c", 0, 0, 0], ["Pt", "16d", 0.5, 0.5, 0.5], ["O", "8a", 0.125, 0.125, 0.125], ["O", "48f", 0.3978, 0.125, 0.125]], "relaxed_in": "r²SCAN+U (U = 2.5 eV on Fe)", "starting_structure": "a calculated one from the Alexandria database"}, "values": {"refractive_index_at_long_wavelengths": 2.66, "electronic_permittivity": 7.1, "refractive_index_at_589_nm": 2.84, "abbe_number": null, "onset_of_direct_absorption_at_1_per_μm_eV": 3.14, "onset_above_band_gap_eV": 0.46, "onset_of_direct_absorption_at_10_per_μm_eV": 3.41, "direct_absorption_at_589_nm_per_μm": 0, "efficiency_of_an_ideal_solar_cell_0.5_μm_thick_by_direct_absorption_percent": 2.9}, "ground_state": {"method": "r²SCAN+U", "program": "dft", "energy_above_hull_meV_per_atom": 54, "magnetic_order": "antiferromagnetic"}, "notes_on_the_results": {"notes": ["Every transition is moved up by 1.19 eV, which makes the least direct gap 2.71 eV, as in HSE06. The band gap in HSE06 is 2.68 eV, and without phonons nothing is absorbed between the two.", "The transition across r²SCAN+U's least direct gap, at Γ, is forbidden or nearly so: its Kane energy 2|p|²/m is under 0.01 eV. No transition at that point up to 3.0 eV higher has a mean Kane energy of 1 eV.", "Direct absorption that is under 1 per μm, but can still matter in a thick piece, begins at the least direct gap of 2.71 eV.", "Some polarisation reaches 1 per μm at 3.11 eV, and at 3.27 eV all of them do, a spread of 0.16 eV.", "Up to 10 eV, the mean ε₂, smoothed by 0.1 eV, has a peak of 11 at 6.1 eV.", "The mean index rises by 0.1572 from 656 to 486 nm, for an Abbe number of 11.7, which doesn't count, since the crystal absorbs at or near those wavelengths.", "Sunlight (AM1.5G) offers 4.2 mA/cm² above the band gap of 2.68 eV, of which a film 500 nm thick on a mirror, with no reflection at its front, absorbs 1.4. With only the radiative loss of a perfect absorber with that gap, a film's efficiency would be 2.9%.", "The order of its spins splits polarisations that the given structure makes alike, so the spread of the onsets is unsure, and the birefringence may owe something to that order."]}, "run_times": {"this_property": ["HSE06 single point with band energies (22 atoms, 3×3×3 k-mesh, bands at 4 k-points, spin-polarised): 47 s on 16 vCPUs (AMD EPYC).", "r²SCAN+U single point with independent-particle optics (22 atoms, 6×6×6 k-mesh, 205 bands, k·p interpolation between the k-points, spin-polarised): 96 s on 16 vCPUs (AMD EPYC).", "r²SCAN+U single point with independent-particle optics (22 atoms, 6×6×6 k-mesh, 1 k-point for the optics, 70 empty bands, spin-polarised): 49 s on 16 vCPUs (AMD EPYC).", "Together these used 51 vCPU-minutes."]}}